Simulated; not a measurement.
{"property": "capture of carriers at a defect's level", "host": "α-quartz SiO₂", "formula": "SiO2", "space_group": "P3_221", "defect": "Al on a site of Si next to Al on a site of Si", "symbol": "Al_Si–Al_Si", "level": "(0/-1)", "series": ["Capture at the levels of Al_Si–Al_Si in α-quartz SiO₂", "Capture at the (0/-1) level of Al_Si in α-quartz SiO₂, alone and with a neighbouring defect"], "method": "Every value is calculated by DFT, and not measured, in our plane-wave PAW DFT code. Each is under its method's name: the screened hybrid HSE06; DD-r²SCAN, which is r²SCAN with a share of 1/ε∞ = 0.417 of unscreened exact exchange; the middle-range hybrid HISS; or plain r²SCAN, whose gap is too narrow. The cell has 144 sites, on r²SCAN's lattice, with one mean-value k-point and smooth cutoffs centred on 510 eV (HSE06 and HISS) and 540 eV (DD-r²SCAN and r²SCAN). Each charge's start came from a search of many sites, shapes and spins in r²SCAN and HSE06, on an earlier build, or from further HSE06 relaxations that bettered it. HSE06 relaxed those starts. To find two states that a downhill path joins, one charge's structure is then given the other charge and relaxed. Each method relaxed both states at those spins, and followed each along the line through the minima, with closed shells kept unpolarised. Lower electronic states were searched for at both minima's structures, and not at the other points. The points take a looser SCF tolerance than the default, which moved a test's energy by under 0.2 meV. Where the carrier leaves its orbital on the defect, the difference of the two curves is extended as a straight line. Levels have Kumagai and Oba's correction (Phys. Rev. B 89, 195205), and count from that method's own band edges. The ions beyond the cell are added, as a second vibration that a point charge displaces, to the relaxation energies, Huang–Rhys factors, light, barriers and cross-sections. Cross-sections follow Alkauskas, Yan and Van de Walle (Phys. Rev. B 90, 075202), on each method's anharmonic curves. All take HSE06's electron–phonon coupling with the bands within 26 meV of the edge, uncorrected for the cell's charge, and a point charge's Sommerfeld factor at HSE06's harmonic mean mass. That analysis is by our own code. There is no spin–orbit coupling, dispersion term, vibrational entropy or narrowing of the gap by vibrations.", "lab_check": {"result": "This kind missed most of the marks that were set before it was compared with measurements. Only its levels passed. The figures are HSE06's, mostly for Si, Ge and GaN, and no gate oxide or silicon nitride was checked.", "levels": "Passed in HSE06 and DD-r²SCAN, and missed in the other two. 55 of 57 were found, and missed by 0.13 eV on average (10% of the gap), and by up to 0.67. DD-r²SCAN's missed by 0.13, HISS's by 0.18 and r²SCAN's by 0.28. Differences within a host missed by 0.14 eV, which is 90% of their mean size, though those over 0.2 eV had the right sign in 93% of pairs. The only three in oxides (Ga₂O₃ and ZnO) were all about 0.4 eV too shallow (34 to 71% of their depth). HSE06's gaps of GaN and AlN are 8% too narrow, and the other hybrids' 5 to 16% too wide. Oxides' gaps may be further off.", "relaxation_energies": "Missed. 20 were too large by 0.17 eV on average (53% of the measured mean), as an offset and not a factor, and the other hybrids' were larger still. In GaN about 0.07 eV of that comes from how the measured ones are defined. Changes within a host were good to 28%, and those over 0.1 eV had the right sign in 96% of pairs. Ten phonon energies were 37% too low, largely as they leave out the ions beyond the cell.", "light": "Missed. All 16 energies were too low, by 0.45 eV on average (17%; DD-r²SCAN's missed by 12% and HISS's by 11%) and by up to 1.3 in ZnO, though changes over 0.2 eV within a host all had the right sign. Ten widths in GaN were within 11% on average, but their order was unreliable.", "cross_sections": "Missed badly. 30 of 44 got a value. The 16 that release under three times their relaxation energy were off by a median factor of 10, and by up to 10⁵. The other 14 were off by a median factor of about 6,000, and by up to 10¹⁰ or more, nearly all too low, as were all 7 at attractive centres.", "barriers": "Missed. The cross-sections' own had a value for only 11, which missed by 0.02 eV on average, or as much as their size. Of the 16 classical barriers on the curves, 8 were under 0.1 eV, and the rest were 0.12 to 2.3 eV. So a high barrier or a small cross-section here doesn't show that the real capture is slow."}, "known_error": "A random sample, of 69 levels of 25 defects, was repeated in HSE06 in a cell about twice as large, at one k-point. In gaps over 2 eV the levels moved by 0.3% of the gap on average, the relaxation energies by 1.5% of their mean and the barriers by 5% of theirs. In narrower gaps those were 1.3%, 7% and 27%, the last mostly in a few cases. Cross-sections typically moved under twofold, but at worst by over 10⁵ (in Ge). By the later, fuller set of those repeats, about one in nine distances between the minima, and one in seven Huang–Rhys factors, moved by 10% or more. Searching 26 crossings in all coordinates changed their barriers by about 20% of their mean, and lowered 5 by over 0.1 eV. In a small cell, VASP's HSE06 repeated 172 sums of the two relaxation energies to 0.3% of their mean in the wider gaps, and to 0.5% in the narrower. In one more it ended in another electronic state, and was 55% higher. A barrier that rests on an extended curve is rough. Searching 61 defects again, with three times the random moves, found a lower state at 7 of their 183 stable charges (4%).", "definitions": "Q is the mass-weighted distance along the straight line from the higher charge's minimum (x = 0) to the lower's (x = 1). A charge's relaxation energy is its energy at the other's structure above its own minimum. Its phonon energy is from the cell's curvature along Q about that minimum, and its Huang–Rhys factor counts the phonons in its relaxation. A barrier on the curves is the least classical energy at which the two states meet, with the carrier at its band's edge. Tunnelling or a crossing off the line can make a real activation energy far lower, and a repulsive centre's field adds to it. Marcus's is (released − λ)²/4λ, for the mean relaxation energy λ, where the two are within twofold. A capture is inverted if it releases more than the final charge's relaxation energy. Light's energies are vertical ones, between the level and that band's edge. They're given where they lie in the gap and both charges keep the carrier on the defect, and don't show that it glows. A width is at half height, for a Gaussian. It takes one vibration along the line for all those in the cell, and so is narrower than they would give wherever soft and stiff ones both take part. A cross-section is for direct capture by many phonons alone, into one final structure, and is the coefficient over √(3kT/m), with the density-of-states mass. It leaves out capture through excited or hydrogen-like states, other vibrations, Auger capture and light, so a real one can be far larger. The carrier is taken to be in its band, though many oxides trap holes by themselves. A host's atom between the sites, with an empty site beside it, has sometimes just swung aside by about 1 Å, with its bonds whole. A small v is a vacancy.", "notes_with_values_in_HSE06_unless_they_name_another_method": ["Some of these results are doubtful; see the notes after them."], "band_gap_eV": {"HSE06": 7.82, "DD-r²SCAN": 10.58, "HISS": 8.97, "r²SCAN": 6.61}, "level_above_valence_band_eV": {"HSE06": 1.12, "DD-r²SCAN": 2.4, "HISS": 1.65, "r²SCAN": 0.07}, "distance_between_the_minima_u½Å": {"HSE06": 7.66, "DD-r²SCAN": 8.26, "HISS": 8.06, "r²SCAN": 7.32}, "longest_move_of_an_atom_Å": {"HSE06": 0.8, "DD-r²SCAN": 0.83, "HISS": 0.81, "r²SCAN": 0.75}, "part_of_each_relaxation_energy_from_ions_beyond_the_cell_eV": 0.33, "states": [{"charge": 0, "net_spin_μB": 0, "structure_in_HSE06": "One Al lies 0.30 Å from a 4-fold site of Si, with 4 O at 1.68 to 1.98 Å. One Al lies 0.40 Å from a 4-fold site of Si, with 4 O at 1.65 to 1.83 Å. Those two atoms are 3.29 Å apart. Of the host's other atoms, these have drawn together: O–O from 2.65 to 1.50 Å.", "relaxation_energy_eV": {"HSE06": 1.72, "DD-r²SCAN": 2.98, "HISS": 2.67, "r²SCAN": 0.4}, "phonon_energy_meV": {"HSE06": 52, "DD-r²SCAN": 52, "HISS": 55, "r²SCAN": 44}, "Huang_Rhys_factor": {"HSE06": 29.0, "DD-r²SCAN": 54.0, "HISS": 45.0, "r²SCAN": 4.3}}, {"charge": -1, "net_spin_μB": 1, "structure_in_HSE06": "One Al lies on a 4-fold site of Si, with 4 O at 1.70 to 1.82 Å. One Al lies on a 4-fold site of Si, with 4 O at 1.70 to 1.81 Å. Those two atoms are 3.34 Å apart.", "relaxation_energy_eV": {"HSE06": 5.48, "DD-r²SCAN": 6.22, "HISS": 6.13, "r²SCAN": 4.96}, "phonon_energy_meV": {"HSE06": 22, "DD-r²SCAN": 22, "HISS": 23, "r²SCAN": 22}, "Huang_Rhys_factor": {"HSE06": 240.0, "DD-r²SCAN": 260.0, "HISS": 260.0, "r²SCAN": 220.0}}], "electron_capture": {"reaction": "Al_Si–Al_Si(0) + e⁻ → Al_Si–Al_Si(-1)", "centre": "neutral", "energy_released_eV": {"HSE06": 6.7, "DD-r²SCAN": 8.18, "HISS": 7.32, "r²SCAN": 6.54}, "barrier_rests_on_an_extended_curve_in": "HSE06, DD-r²SCAN, HISS and r²SCAN", "barrier_on_the_curves_eV": {"HSE06": "0.1 to 0.2, by where the extension begins", "DD-r²SCAN": "0.2 to 0.4, by where the extension begins", "HISS": "0.1 to 0.2, by where the extension begins", "r²SCAN": "0.1 to 0.3, by where the extension begins"}, "emitted_light_eV": {"HSE06": 1.22, "DD-r²SCAN": 1.96, "HISS": 1.19, "r²SCAN": 1.58}, "its_width_at_0_K_eV": {"DD-r²SCAN": 1.27, "r²SCAN": 1.22}, "no_cross_section": "The curves give none."}, "hole_capture": {"reaction": "Al_Si–Al_Si(-1) + h⁺ → Al_Si–Al_Si(0)", "centre": "attractive", "energy_released_eV": {"HSE06": 1.12, "DD-r²SCAN": 2.4, "HISS": 1.65, "r²SCAN": 0.07}, "barrier_on_the_curves_eV": {"r²SCAN": 0.08}, "absorbed_light_that_frees_the_carrier_eV": {"HSE06": 6.6, "DD-r²SCAN": 8.62, "HISS": 7.79, "r²SCAN": 5.03}, "doubts_on_the_cross_section": "An attractive centre often captures much faster through its hydrogen-like states. A value over 1.0e-14 cm² passes what s-wave scattering allows at 300 K, so it only shows that the capture is very fast.", "direct_multiphonon_cross_section_at_300_K_cm²": {"HSE06": 3.6e-16, "DD-r²SCAN": 7.9e-15, "HISS": 7.3e-21, "r²SCAN": 8.7e-13}, "its_range_among_the_hybrids_in_decades": 6.0, "in_HSE06": {"coupling_eV_per_u½Å": 0.0087, "coupling_taken_at": "Al_Si–Al_Si(0)", "Sommerfeld_factor_at_300_K": 63.0, "coefficient_at_300_K_cm³_per_s": 2e-09, "cross_section_cm²": {"150 K": 3e-19, "450 K": 3.5e-15}, "its_activation_energy_near_300_K_eV": 0.18}}, "agreement_between_methods": {"the_level_lies": {"in the gap's lower half": "HSE06, DD-r²SCAN, HISS and r²SCAN"}, "the_electron's_capture_is": {"inverted": "HSE06, DD-r²SCAN, HISS and r²SCAN"}, "the_hole's_capture_is": {"not inverted": "HSE06, DD-r²SCAN, HISS and r²SCAN"}, "range_of_λ_among_the_hybrids_as_percent_of_its_mean": 24}, "atoms_in_HSE06": {"orbital_that_takes_the_carrier": "By Löwdin's projections at x = 0.43 and one k-point, which can make like atoms differ, it has 48% on O6 (mostly p), 32% on O7 (mostly p) and 6% on O5 (mostly p), and 1% on the half of the atoms that is furthest from the defect.", "bonds_and_near_distances_that_change_most_Å_from_0_to_-1": ["O7–O6 1.498 → 2.748", "O6–Al1 1.984 → 1.822", "Si1–O7 1.722 → 1.577", "O7–Al2 1.831 → 1.705", "O1–Al2 1.649 → 1.704", "Si1–O8 1.575 → 1.624"], "columns": "atom | place at x = 0, in Å from the defect's middle | move to x = 1, in Å | moments at x = 0 and 1, in μB | Bader charges likewise", "nearest_atoms": ["Al1 | -0.35 1.41 0.78 | -0.13 -0.03 0.14 | 0.00 0.02 | 2.58 2.58", "Al2 | 0.35 -1.41 -0.78 | 0.10 0.21 -0.21 | 0.00 0.02 | 2.58 2.58", "O1 | -0.52 -2.42 -1.75 | -0.05 -0.01 0.16 | 0.00 0.00 | -1.68 -1.68", "O2 | 1.30 -1.83 0.52 | 0.10 0.12 -0.19 | 0.00 0.01 | -1.67 -1.67", "O3 | 1.21 1.46 1.41 | -0.08 0.02 0.04 | 0.00 0.00 | -1.68 -1.68", "O4 | -0.99 2.82 0.10 | -0.05 -0.02 0.05 | 0.00 0.02 | -1.68 -1.67", "O5 | -1.48 0.55 1.75 | -0.03 0.13 0.34 | 0.00 0.04 | -1.67 -1.65", "O6 | -0.07 0.34 -0.87 | -0.56 -0.20 0.47 | 0.00 0.83 | -0.82 -0.95", "O7 | 1.22 0.00 -1.55 | 0.13 -0.42 -0.66 | 0.00 0.04 | -0.94 -1.66", "Si1 | 1.83 1.17 -2.65 | 0.10 -0.24 -0.15 | 0.00 0.00 | 3.34 3.34", "O8 | 0.81 1.36 -3.84 | 0.15 0.13 -0.14 | 0.00 0.00 | -1.67 -1.68"]}, "curves_in_HSE06": {"columns": "x | Q in u½Å | the cell's energy in eV above its own minimum, of Al_Si–Al_Si(0) | of Al_Si–Al_Si(-1). Brackets mark a point that the curve leaves out, as one charge's electrons are changing their state there or before it, and a dash one that wasn't obtained.", "points": ["-0.29 | -2.26 | 2.648 | –", "-0.23 | -1.77 | 1.440 | –", "-0.16 | -1.25 | 0.624 | –", "-0.11 | -0.87 | 0.280 | (7.214)", "0.00 | 0.00 | 0.000 | 5.148", "0.14 | 1.09 | 0.259 | 3.015", "0.29 | 2.19 | 0.743 | 1.736", "0.43 | 3.28 | 1.130 | 0.990", "0.57 | 4.37 | 1.306 | 0.536", "0.71 | 5.47 | 1.344 | 0.244", "0.86 | 6.56 | 1.344 | 0.064", "1.00 | 7.66 | 1.392 | 0.000", "1.21 | 9.28 | 1.673 | 0.171", "1.39 | 10.67 | 2.178 | 0.616", "1.58 | 12.12 | (2.999) | 1.404", "1.78 | 13.66 | – | 2.601"]}, "host_crystal": {"primitive_cell_Å": ["4.9192 0.0000 0.0000", "-2.4596 4.2602 0.0000", "0.0000 0.0000 5.4160"], "supercell_matrix": [[-2, 1, 0], [-2, -3, 0], [2, 1, 2]], "nearest_image_Å": 13, "means_over_directions_in_r²SCAN": {"optical_permittivity": 2.4, "static_permittivity": 4.5, "mean_longitudinal_optical_phonon_meV": 124}, "masses_of_one_band_and_valley_in_HSE06": {"electron": {"density_of_states": 0.49, "harmonic_mean": 0.49}, "hole": {"density_of_states": 4.2, "harmonic_mean": 3.0}}}, "notes_on_the_results": {"notes_with_values_in_HSE06_unless_they_name_another_method": ["In r²SCAN the search's lowest Al_Si–Al_Si(0) had a net spin of 2 μB, but that method's values here are at HSE06's spin.", "At the other charge's structure Al_Si–Al_Si(0) has a lower electronic state than the one whose values are given: by 0.89 eV in HSE06 (net spin 2 μB), 1.71 eV in DD-r²SCAN (net spin 2 μB), 1.33 eV in HISS (net spin 2 μB) and 0.48 eV in r²SCAN (net spin 2 μB).", "In HSE06, DD-r²SCAN and HISS an atom moves by over 0.6 Å, so one straight vibration describes the change only roughly.", "In r²SCAN a curve has a hump between the minima, so the straight line is a poor path, and its barriers, phonon energies and cross-sections may be far off.", "A level that involves a strongly relaxed state can depend on the cell. "]}, "run_times": ["HSE06 relaxation and search for lower electronic states in our DFT code, 3 runs (144 atoms): 20 to 29 s each on one H100.", "HSE06 in our DFT code: both charges' relaxations, the points of both curves, and the searches for lower electronic states (144 atoms): 201 s on one H100.", "HSE06 relaxation of the perfect supercell, and band edges in the primitive cell, in our DFT code (144 atoms): 15 s on one H200.", "HSE06 electron–phonon couplings with the band edges in our DFT code (144 atoms): 56 s on one H100.", "DD-r²SCAN in our DFT code: both charges' relaxations, the points of both curves, and the searches for lower electronic states (144 atoms): 272 s on one H100.", "DD-r²SCAN relaxation of the perfect supercell, and band edges in the primitive cell, in our DFT code (144 atoms): 14 s on one H200.", "HISS in our DFT code: both charges' relaxations, the points of both curves, and the searches for lower electronic states (144 atoms): 343 s on one H100.", "HISS relaxation of the perfect supercell, and band edges in the primitive cell, in our DFT code (144 atoms): 24 s on one H200.", "r²SCAN in our DFT code: both charges' relaxations, the points of both curves, and the searches for lower electronic states (144 atoms): 684 s on 32 vCPUs (AMD EPYC 9755).", "r²SCAN relaxation of the perfect supercell, and band edges in the primitive cell, in our DFT code (144 atoms): 10 s on 32 vCPUs (AMD EPYC)."]}